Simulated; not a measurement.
{"formula": "YRhCuSi2", "space_group": "I-4m2", "property": "orbital make-up of the electronic states", "method": {"name": "r²SCAN, with Löwdin's projections of the states", "program": "our DFT code", "known_error": "In our tests on 61 crystals, our DFT code and VASP agreed within 0.05 eV on a centre and 1 point on a share nine times in ten, but another choice of orbitals often changes a share by 10 to 60% of itself, and typically moves a centre by 0.1 eV, or by 0.3 for an early metal's d and 0.7 for a metal's p."}, "notes": ["Our DFT code projects the states on free atoms' orbitals, made orthogonal by Löwdin's method, and our own script averages over energy, so counts and shares are approximate.", "A shell's centre is the mean energy of the middle 80% of its filled states, over all its element's atoms, and its marks are the means around their 10% and 90% points. Its count includes its share of the bonds, so a formally empty shell has one too.", "Energies are from the Fermi level, and states are counted down to −12 eV, or −17 for Y 4d and Si 3p. A shell may have gaps between its marks, so its centre is a mean and needn't be a level. Weight in a distant band can pull a mark far out, and the centre too.", "Densities of states are of both spins, and are converged to about 5%, except beside narrow peaks and in dips. Those at the Fermi level are averaged over about 0.1 eV, so beside a steep edge they take in its tail.", "The rest of the states lies in shells that aren't named, such as most elements' outer s, or in no orbital, as between the atoms. Most metals' empty p shells aren't projected on, so their neighbours' counts and shares take in part of that weight.", "The d shell of Y is wide enough to take in part of the neighbours' states, so its weight in the filled states and at the Fermi level can be too high."], "values": {"filled_shells": {"Y 4d": {"electrons_per_atom": 2.2, "centre_eV": -2.76, "lower_mark_eV": -8.0, "upper_mark_eV": -0.3}, "Rh 4d": {"electrons_per_atom": 8.5, "centre_eV": -3.07, "lower_mark_eV": -5.3, "upper_mark_eV": -0.9}, "Cu 3d": {"electrons_per_atom": 9.7, "centre_eV": -3.76, "lower_mark_eV": -4.8, "upper_mark_eV": -2.5}, "Si 3p": {"electrons_per_atom": 3.0, "centre_eV": -3.71, "lower_mark_eV": -6.7, "upper_mark_eV": -0.8}}, "states_at_the_fermi_level_per_eV_per_atom": 0.6, "mean_states_per_eV_per_atom_in_ranges_from_the_fermi_level": {"−1.5 to 0 eV": 0.55, "−0.3 to 0 eV": 0.54, "0 to 0.3 eV": 0.46, "0 to 1.5 eV": 0.32}, "shares_at_the_fermi_level_percent": {"Rh 4d": 31, "Si 3p": 26, "Y 4d": 26, "Cu 3d": 7, "the rest": 10}, "states_at_the_fermi_level_per_eV_per_atom_of_its_element": {"Y 4d": 0.77, "Rh 4d": 0.94, "Cu 3d": 0.21, "Si 3p": 0.38}}, "structure": {"cell": {"a": 4.022, "c": 9.891}, "sites": [["Y", "2a", 0, 0, 0], ["Rh", "2c", 0, 0.5, 0.25], ["Cu", "2d", 0, 0.5, 0.75], ["Si", "4e", 0, 0, 0.38]], "relaxed_in": "r²SCAN", "starting_structure": "a calculated one from the Alexandria database"}, "ground_state": {"method": "r²SCAN", "program": "our DFT code", "energy_above_hull_meV_per_atom": 60, "magnetic_order": "none"}, "notes_on_the_results": {"notes": ["Within 1.5 eV of the Fermi level the density of states, per eV and atom and averaged over about 0.1 eV, is highest (0.70) at −0.80 eV. Within 1.5 eV of the Fermi level it is lowest (0.18) at +1.45 eV."]}, "run_times": {"this_property": ["Our DFT code, r²SCAN single point with density of states (5 atoms, 10×10×10 k-mesh, 18×18×18 k-mesh for the density of states): 62 s on 4 vCPUs (AMD EPYC)."]}}